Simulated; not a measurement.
{"conductor": "Nb (bcc)", "space_group": "Im-3m (229)", "shape": "a free-standing (110) film", "atoms_in_the_bare_cut's_repeat": "Nb3", "nominal_thickness_nm_at_r²SCAN's_lattice": 0.7, "series": ["The (110) films of Nb (bcc)", "Conductors' bare films of about 0.7 nm in thickness"], "about": "The ballistic conductance counts the channels that are open along the current, with the atoms at rest. It's the most that this perfect periodic structure could pass, with ideal contacts, and isn't a resistivity: a real line conducts far less once it's longer than a mean free path, and roughness can scatter its surface's states most.", "method": "Plane-wave PAW DFT in VASP, in r²SCAN, PBEsol, RPBE and PBEsol+SOC, at 450 eV, with the datasets Nb_pv, about 15 Å of vacuum and no dipole correction. The structure is r²SCAN's, and in PBEsol and RPBE it's scaled evenly to that method's own bulk volume, without being relaxed again. PBEsol+SOC adds spin–orbit coupling to PBEsol's converged potential, without further self-consistency. The self-consistent run, which gives the work function, has a Gaussian smearing of 0.06 eV, and k-points that span 60 Å or more. In its fixed potential we took the bands and their slopes at 2064 k-points in r²SCAN, on a mesh that is 3 times as fine near the Fermi level. Our own script then continued each level linearly across its cell of that mesh, found the chemical potential at 300 K, and averaged the number of open channels over the electrons' energies. The bulk's values are calculated likewise, along the same direction. The nominal thickness is that of a layer that holds the conductor's atoms at the bulk's mean volume for an atom. The excess energy is at 0 K, over as much of the bulk crystal as its atoms make. 1 fΩ m² is 10⁻¹⁵ Ω m², and one quantum is 77.5 µS.", "structure_found_by": "It's a flat cut through the crystal. It keeps r²SCAN's bulk lattice along its plane, in the shortest repeat. PBEsol relaxed all its atoms, both as cut and from a shaken start with no symmetry. The shaken one ended no lower, to within 4 meV, so r²SCAN then relaxed the other. Longer repeats and other packings weren't searched, so it needn't be the lowest form, and a real film might reconstruct or break up. r²SCAN's relaxation has 0.1 eV of smearing, and k-points that span 40 Å or more. With those it also tried a start with parallel moments and one with mixed signs. No moment of 0.1 μB stayed that lowers the cell by 3 meV, so the final runs start with no spin.", "tests": "Our sums gave free electrons' exact conductance within 1% in one, two and three dimensions, but they can miscount at a node or a small gap, usually upwards, unless the mesh there is very fine. Several metals' bulk conductances are within about 1% of those that a second code, our DFT code, gave by another method, and CoSi's and CuAl2's within 3%. A finer mesh moved most tested bulks' by at most about 1%. In seven films, of Cu, Ru, Mo, NiAl, MoP, CoSi and NbAs, a cutoff of 600 eV, 5 Å more vacuum, denser k-points or a finer mesh for the bands moved r²SCAN's conductance by at most 1.1%, its excess energy by 0.4% and its work function by 0.03 eV (0.7%). ", "lab_check": "The conductance hasn't been checked against measurements. The work functions missed our check, on 24 clean faces of ten elements, in films of 1.5 nm or more, against Derry, Kern and Worth's recommended values (as arXiv:1902.07811 quotes them). On average r²SCAN's were 0.28 eV (5.9%) off, PBEsol's 0.20 eV (4.2%) and RPBE's 0.41 eV (8.7%), mostly too low, where our mark was 5%. Their changes between faces were 38 to 43% off, against a mark of 35%, though about 89% had the right sign.", "results": {"r²SCAN": {"ballistic_conductance_along": {"[1-1-1]": {"in_quanta_of_2e2_over_h_per_nm_of_width": 12.7, "per_area_of_the_cross_section_per_fOhm_m2": 1.4, "the_bulk's_per_fOhm_m2": 1.85, "over_the_bulk's": 0.755, "quanta_with_the_chemical_potential_shifted_by_eV": {"-0.2": 13.6, "-0.1": 12.7, "+0.1": 13.2, "+0.2": 13.5}, "conductivity_over_the_bulk's_if_all_states_had_one_lifetime": 0.728}, "[001]": {"in_quanta_of_2e2_over_h_per_nm_of_width": 15.4, "per_area_of_the_cross_section_per_fOhm_m2": 1.7, "the_bulk's_per_fOhm_m2": 1.91, "over_the_bulk's": 0.888, "quanta_with_the_chemical_potential_shifted_by_eV": {"-0.2": 17.0, "-0.1": 16.2, "+0.1": 15.6, "+0.2": 14.9}, "conductivity_over_the_bulk's_if_all_states_had_one_lifetime": 0.91}}, "density_of_states_at_the_chemical_potential_per_eV_and_atom_of_the_conductor": 1.19, "the_bulk's_density_of_states": 1.43, "work_function_eV": 4.63, "excess_energy_eV_per_atom": 0.718, "excess_energy_per_nominal_surface_J_m2": 2.21}, "PBEsol": {"lengths_scaled_by": 0.9894, "ballistic_conductance_along": {"[1-1-1]": {"in_quanta_of_2e2_over_h_per_nm_of_width": 13.7, "per_area_of_the_cross_section_per_fOhm_m2": 1.53, "the_bulk's_per_fOhm_m2": 1.92, "over_the_bulk's": 0.795, "quanta_with_the_chemical_potential_shifted_by_eV": {"-0.2": 13.5, "-0.1": 13.7, "+0.1": 13.5, "+0.2": 13.7}, "conductivity_over_the_bulk's_if_all_states_had_one_lifetime": 0.74}, "[001]": {"in_quanta_of_2e2_over_h_per_nm_of_width": 16.4, "per_area_of_the_cross_section_per_fOhm_m2": 1.82, "the_bulk's_per_fOhm_m2": 1.98, "over_the_bulk's": 0.923, "quanta_with_the_chemical_potential_shifted_by_eV": {"-0.2": 16.8, "-0.1": 16.9, "+0.1": 15.4, "+0.2": 14.6}, "conductivity_over_the_bulk's_if_all_states_had_one_lifetime": 0.909}}, "density_of_states_at_the_chemical_potential_per_eV_and_atom_of_the_conductor": 1.27, "the_bulk's_density_of_states": 1.44, "work_function_eV": 4.67, "excess_energy_eV_per_atom": 0.736, "excess_energy_per_nominal_surface_J_m2": 2.32}, "RPBE": {"lengths_scaled_by": 1.0061, "ballistic_conductance_along": {"[1-1-1]": {"in_quanta_of_2e2_over_h_per_nm_of_width": 13.0, "per_area_of_the_cross_section_per_fOhm_m2": 1.43, "the_bulk's_per_fOhm_m2": 1.84, "over_the_bulk's": 0.776, "quanta_with_the_chemical_potential_shifted_by_eV": {"-0.2": 13.8, "-0.1": 12.8, "+0.1": 13.3, "+0.2": 13.4}, "conductivity_over_the_bulk's_if_all_states_had_one_lifetime": 0.733}, "[001]": {"in_quanta_of_2e2_over_h_per_nm_of_width": 15.7, "per_area_of_the_cross_section_per_fOhm_m2": 1.72, "the_bulk's_per_fOhm_m2": 1.89, "over_the_bulk's": 0.909, "quanta_with_the_chemical_potential_shifted_by_eV": {"-0.2": 17.0, "-0.1": 16.2, "+0.1": 15.4, "+0.2": 14.5}, "conductivity_over_the_bulk's_if_all_states_had_one_lifetime": 0.911}}, "density_of_states_at_the_chemical_potential_per_eV_and_atom_of_the_conductor": 1.33, "the_bulk's_density_of_states": 1.55, "work_function_eV": 4.42, "excess_energy_eV_per_atom": 0.638, "excess_energy_per_nominal_surface_J_m2": 1.94}, "PBEsol+SOC": {"lengths_scaled_by": 0.9894, "ballistic_conductance_along": {"[1-1-1]": {"in_quanta_of_2e2_over_h_per_nm_of_width": 13.6, "per_area_of_the_cross_section_per_fOhm_m2": 1.51, "the_bulk's_per_fOhm_m2": 1.92, "over_the_bulk's": 0.788, "quanta_with_the_chemical_potential_shifted_by_eV": {"-0.2": 13.4, "-0.1": 13.6, "+0.1": 13.4, "+0.2": 13.5}, "conductivity_over_the_bulk's_if_all_states_had_one_lifetime": 0.726}, "[001]": {"in_quanta_of_2e2_over_h_per_nm_of_width": 16.2, "per_area_of_the_cross_section_per_fOhm_m2": 1.8, "the_bulk's_per_fOhm_m2": 1.97, "over_the_bulk's": 0.914, "quanta_with_the_chemical_potential_shifted_by_eV": {"-0.2": 16.6, "-0.1": 16.8, "+0.1": 15.2, "+0.2": 14.4}, "conductivity_over_the_bulk's_if_all_states_had_one_lifetime": 0.894}}, "density_of_states_at_the_chemical_potential_per_eV_and_atom_of_the_conductor": 1.28, "the_bulk's_density_of_states": 1.45}}, "agreement_on_the_conductance_per_area": {"[1-1-1]": {"range_across_methods_as_percent_of_their_mean": 9, "it_is": "below the bulk's in every method"}, "[001]": {"range_across_methods_as_percent_of_their_mean": 7, "it_is": "below the bulk's in every method"}}, "inside_the_film": {"about": "In r²SCAN. The shares of the conductance along [1-1-1] weigh each state by its projections on the atoms' spheres, which favour d orbitals.", "layers": 3, "spacings_of_the_top_layers_in_the_bulk_and_here_A": [[2.348, 2.281], [2.347, 2.281]], "percent_of_the_conductance_by_layer_from_the_top": [["Nb", 39.5], ["Nb", 21.0], ["Nb", 39.5]]}, "structure_in_r²SCAN": {"repeat_A": [[2.8751, 0.0, 0.0], [-0.9584, 2.7107, 0.0]], "currents'_directions": {"[1-1-1]": [1.0, 0.0, 0.0], "[001]": [0.577, 0.816, 0.0]}, "atoms_A": [["Nb", 0.0, 0.0, 7.569], ["Nb", 0.958, 1.355, 9.85], ["Nb", 0.0, 0.0, 12.131]]}, "run_times": ["r²SCAN relaxation of a bulk crystal, in VASP, 2 runs (1 atoms): 17 to 34 s each on 16 vCPUs (AMD EPYC).", "r²SCAN bands of a bulk crystal, in VASP (1 atoms): 292 s on 16 vCPUs (Intel Xeon).", "PBEsol relaxation of a bulk crystal, in VASP, 2 runs (1 atoms): 4 to 11 s each on 16 vCPUs (AMD EPYC).", "PBEsol bands of a bulk crystal, in VASP (1 atoms): 96 s on 16 vCPUs (AMD EPYC).", "RPBE relaxation of a bulk crystal, in VASP, 2 runs (1 atoms): 6 to 15 s each on 16 vCPUs (AMD EPYC, Intel Xeon).", "RPBE bands of a bulk crystal, in VASP (1 atoms): 129 s on 16 vCPUs (AMD EPYC).", "PBEsol bands with spin–orbit coupling of a bulk crystal, in VASP (1 atoms): 426 s on 16 vCPUs (AMD EPYC).", "PBEsol relaxation of a film, in VASP, 2 runs (3 atoms): 42 to 116 s each on 16 vCPUs (AMD EPYC, Intel Xeon).", "r²SCAN relaxation of a film, in VASP (3 atoms): 122 s on 16 vCPUs (Intel Xeon).", "r²SCAN single point of a film, in VASP, 2 runs (3 atoms): 259 to 487 s each on 16 vCPUs (Intel Xeon).", "r²SCAN bands of a film, in VASP (3 atoms): 1,174 s on 16 vCPUs (AMD EPYC).", "r²SCAN single point of a bulk crystal, in VASP (1 atoms): 78 s on 16 vCPUs (AMD EPYC).", "PBEsol bands of a film, in VASP (3 atoms): 581 s on 16 vCPUs (Intel Xeon).", "PBEsol single point of a bulk crystal, in VASP (1 atoms): 40 s on 16 vCPUs (Intel Xeon).", "RPBE bands of a film, in VASP (3 atoms): 940 s on 16 vCPUs (Intel Xeon).", "RPBE single point of a bulk crystal, in VASP (1 atoms): 26 s on 16 vCPUs (AMD EPYC).", "PBEsol bands with spin–orbit coupling of a film, in VASP (3 atoms): 4,514 s on 16 vCPUs (Intel Xeon)."]}